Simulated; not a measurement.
{"formula": "MgGa", "space_group": "I4_1/a", "property": "pair of antisites", "of": {"defect": "Ga and Mg on each other's sites", "charge": 0}, "method": {"name": "r²SCAN supercell, relaxed in a fixed cell", "program": "dft", "known_error": "It wasn't checked against measurement; in our tests larger cells changed it by up to 0.52 eV, and may change it by more where the two atoms aren't neighbours or leave their sites."}, "notes": ["Two nearby atoms of unlike elements, from among Ga and Mg, were exchanged in a supercell of 48 atoms that repeats every 10.5 Å, and all atoms were relaxed in the fixed cell.", "The remaining notes are on the crystal's structure and ground state.", "A real form can lie above another if it is made at high pressure or temperature. DFT can also misrank two forms, as r²SCAN puts rutile above anatase, and hcp Co above bcc."], "structure": {"origin_choice": 2, "cell": {"a": 10.531, "c": 5.474}, "sites": [["Mg", "16f", 0.072, 0.1188, 0.3917], ["Ga", "16f", 0.1085, 0.0514, 0.881]], "relaxed_in": "r²SCAN", "starting_structure": "a calculated one from the Materials Project"}, "values": {"energy_to_exchange_two_nearby_atoms_eV": 0.85}, "ground_state": {"method": "r²SCAN", "program": "dft", "energy_above_hull_meV_per_atom": 8, "magnetic_order": "none"}, "notes_on_the_results": {"notes": ["The cheapest pair is Ga–Mg (2.80 Å), whose exchange takes 0.85 eV.", "The mean distance to the atoms that were nearest to each site goes from 2.79 to 2.91 Å with Mg on Ga's site (4 Ga and 4 Mg, which end at 2.66 to 3.13 Å) and from 2.88 to 2.87 Å with Ga on Mg's site (1 Mg and 5 Ga, which end at 2.71 to 3.17 Å).", "A learned potential (PET-OMat) gave DFT its first guesses, and found no other low minimum by pushing the atoms around this pair, leaving aside any in which it goes back. Also relaxed: Ga–Mg (2.82 Å), 0.07 eV higher; Ga–Mg (2.86 Å), 0.11 eV higher; Ga–Mg (2.91 Å), 0.16 eV higher; Ga–Mg (3.01 Å), 0.29 eV higher. Part of that comparison is only on the relaxation's coarser k-points.", "The remaining notes are on the crystal's structure and ground state.", "The crystal lies 8 meV per atom above another structure of this formula, one built by analogy with a form of CaGa, in space group Cmcm."]}, "run_times": {"this_property": ["The learned potential PET-OMat, relaxations of a supercell with an antisite pair (48 atoms, 5 defect positions): 33 s on 16 vCPUs (AMD EPYC).", "r²SCAN relaxation in a fixed cell, 6 runs (48 atoms, 16 k-points, 4 steps): 35 to 43 s each on 16 vCPUs (AMD EPYC), summing to 3.8 min.", "r²SCAN single point, 4 runs: from 60 s (16 atoms, 600 k-points) to 3.7 min (48 atoms, 200 k-points) on 16 vCPUs (AMD EPYC), summing to 12 min.", "r²SCAN single point (16 atoms, 48 k-points): 11 s on 4 vCPUs (AMD EPYC).", "Together these used 4.2 vCPU-hours.", "Its runs, timed or not, include those on the perfect crystal."]}}